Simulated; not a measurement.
{"formula": "SnGe3Te4", "space_group": "R3m", "property": "Bader charges", "method": {"name": "r²SCAN+rVV10, with Bader's analysis of the density", "program": "our DFT code", "known_error": "In our tests on over 100 crystals, our DFT code's and VASP's mean charges of an element differed by 0.01 e in the median, and by about 0.3 e at most, in perchlorates, where our DFT code's match a calculation with all the electrons."}, "notes": ["Sites are numbered by element in the order of the structure's list, and are given only where an element's atoms differ by 0.05 e or more.", "A Bader charge is not an oxidation state: in a salt it's usually smaller, and in an alloy it also counts how the atoms share the space.", "Our own script averages the atoms' charges, and gives any maximum of the density on a bond between two like atoms of a non-metal or metalloid to those atoms.", "The values leave out spin–orbit coupling.", "The remaining notes are on the crystal's structure and ground state.", "The ground state's two gaps alone don't show whether spin–orbit coupling has inverted the bands."], "caution": "The crystal's structure or ground state is in some doubt; see the notes after the results.", "values": {"mean_charges_e": {"Sn": 0.67, "Ge": 0.4, "Te": -0.47}, "charges_of_unlike_sites_e": {"Te1": -0.41, "Te2": -0.49}, "mean_basin_volumes_Å3": {"Sn": 24.1, "Ge": 22.1, "Te": 35.0}}, "structure": {"cell": {"a": 8.494, "c": 11.069}, "sites": [["Sn", "3a", 0, 0, 0], ["Ge", "9b", 0.1666, 0.8334, 0.315], ["Te", "3a", 0, 0, 0.5189], ["Te", "9b", 0.1694, 0.8306, 0.8517]], "relaxed_in": "r²SCAN+rVV10", "starting_structure": "an ordered model of a disordered alloy, made by putting other elements into a structure from the Materials Project or the Crystallography Open Database and relaxing it with the learned potential PET-OMat"}, "ground_state": {"method": "r²SCAN+rVV10", "program": "our DFT code", "energy_above_hull_meV_per_atom": 38, "magnetic_order": "none"}, "notes_on_the_results": {"notes": ["The remaining notes are on the crystal's structure and ground state.", "In r²SCAN+rVV10, a gap as narrow as this crystal's is often half the real one, or less."]}, "run_times": {"this_property": ["Our DFT code, r²SCAN+rVV10 single point with Bader charges (8 atoms, 500 k-points): 29 s on 4 vCPUs (AMD EPYC)."]}}